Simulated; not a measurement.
{"material": "amorphous Si₂Ta₂O₉ on 4H-SiC", "family": "amorphous insulators on GaN and silicon carbide", "design": {"channel": "4H-SiC", "host": "Ta", "guest": "Si", "share": 0.5, "nitrogen": 0}, "what": "one cell of amorphous Si₂Ta₂O₉", "formula": "Ta16O72Si16", "method": "Quenched from the melt with the learned potential PET-MAD, which also gave the vibrations, and relaxed with its cell in r²SCAN (our DFT code). The gap with vibrations is from one snapshot, so its difference from the gap at rest is noisy. A gap is at Γ. It passes over one filled level for every 20 anions, and up to as many empty ones that are spread over fewer than ten atoms. The optical permittivity is from r²SCAN in VASP.", "check_against_measurements": {"summary": "Barriers for holes were compared with 18 photoemission values from three groups, mostly of simple oxides on GaN. A change of insulator within one group's values was 0.63 eV off, against 1.03 eV for predicting no change, but among the metal oxides alone it was hardly better than predicting no change. Barriers for electrons failed the same check (1.6 eV off, no better than no change), and oxynitrides, the interface's own dipole and the other properties are unchecked.", "properties": {"barrier for holes": {"bar": "missed, with an error in a change of 0.63 eV, where 0.5 was allowed and predicting no change gives 1.03", "least_change_taken_as_resolved": "0.65 eV"}}, "failed": {"barrier for electrons": "an error in a change of 1.63 eV, against a bar of 0.50 and 1.60 for predicting no change"}}, "known_limit": "Against 12 measured cases on GaN and SiC, ten of this method's conduction edges were within about 0.8 eV, as often high as low. MgO's was about 3 eV too low, and that of an oxide of Al and Ti 1.5 eV too high. So a change in the barrier for electrons between insulators was no better than predicting none.", "caveats": ["By our own rule, a cell is partly crystallised if its cations' strongest Bragg peak is over half a perfect crystal's. Glassy ones have 0.15 to 0.4 of it, and some lie between.", "The hybrid's gaps of these glasses can miss those of real films by about 2 eV either way. Silica's is 9.9 eV against a measured 8.9 (Afanas'ev and Stesmans, 2000), and MgO's barriers on GaN are 2.3 eV for holes and 0.1 for electrons, against a measured 1.2 and 2.8 (Supardan and colleagues, 2019)."], "quench_ps": 13.8, "partly_crystallised": false, "density_g_cm3": 4.342, "optical_permittivity_zz": 2.848, "gap_ev": {"r2scan": 4.243, "hse06": 5.34, "dielectric_dependent_pbe0": 7.083, "dielectric_dependent_pbe0_with_vibrations": 6.873}, "cations": {"Si": {"anions_around": 4.0, "median_bond_angstrom": 1.62}, "Ta": {"anions_around": 5.125, "median_bond_angstrom": 1.929}}, "largest_force_left_ev_angstrom": 0.023, "structure_from_learned_potential": {"lattice_angstrom": [[11.933, 0.0, 0.0], [0.0, 11.933, 0.0], [0.0, 0.0, 11.933]], "sites_fractional": [["O", 0.1215, 0.2625, 0.2963], ["O", 0.5314, 0.4123, 0.7962], ["Ta", 0.7066, 0.8807, 0.972], ["O", 0.9096, 0.6647, 0.9908], ["Si", 0.4741, 0.4624, 0.6807], ["O", 0.0244, 0.398, 0.7567], ["O", 0.1575, 0.4259, 0.5679], ["O", 0.4924, 0.9369, 0.7213], ["O", 0.2255, 0.4672, 0.1961], ["O", 0.78, 0.2296, 0.8691], ["O", 0.8633, 0.8789, 0.0061], ["O", 0.788, 0.4769, 0.8029], ["Ta", 0.8756, 0.3509, 0.7945], ["O", 0.7274, 0.5384, 0.0159], ["O", 0.0002, 0.9798, 0.5823], ["Ta", 0.4152, 0.8777, 0.8443], ["Si", 0.277, 0.3699, 0.5353], ["O", 0.3073, 0.2708, 0.1168], ["Ta", 0.2668, 0.3142, 0.2675], ["O", 0.0276, 0.7702, 0.6382], ["Ta", 0.6725, 0.7535, 0.2349], ["O", 0.64, 0.9818, 0.0786], ["Si", 0.821, 0.0952, 0.868], ["Si", 0.6718, 0.126, 0.5326], ["O", 0.7329, 0.4674, 0.4326], ["Ta", 0.4863, 0.9685, 0.1328], ["O", 0.177, 0.0642, 0.4696], ["O", 0.3522, 0.461, 0.9048], ["O", 0.2472, 0.7246, 0.2089], ["O", 0.5444, 0.8402, 0.2282], ["O", 0.2083, 0.0927, 0.7038], ["O", 0.0997, 0.845, 0.1008], ["O", 0.2687, 0.2372, 0.5457], ["Si", 0.2885, 0.1025, 0.811], ["O", 0.6003, 0.0585, 0.4403], ["O", 0.331, 0.9041, 0.1278], ["Ta", 0.8403, 0.2547, 0.0444], ["Si", 0.3611, 0.2024, 0.0119], ["O", 0.9355, 0.4035, 0.3795], ["O", 0.5301, 0.4593, 0.0338], ["O", 0.9272, 0.1601, 0.4338], ["Si", 0.0362, 0.8574, 0.5349], ["Si", 0.9335, 0.6727, 0.6516], ["O", 0.4113, 0.0657, 0.5617], ["Si", 0.2214, 0.9504, 0.4097], ["O", 0.9494, 0.8198, 0.4357], ["O", 0.8965, 0.6619, 0.7781], ["Si", 0.2146, 0.8578, 0.1783], ["O", 0.727, 0.773, 0.3872], ["O", 0.8678, 0.1041, 0.9986], ["O", 0.0371, 0.6328, 0.1544], ["O", 0.3624, 0.4006, 0.635], ["Ta", 0.6027, 0.3684, 0.4411], ["Ta", 0.2959, 0.5887, 0.8335], ["O", 0.904, 0.2325, 0.191], ["O", 0.165, 0.8543, 0.4894], ["O", 0.5558, 0.4551, 0.572], ["O", 0.7265, 0.0006, 0.8595], ["O", 0.6902, 0.7632, 0.0787], ["Ta", 0.1845, 0.6029, 0.1328], ["O", 0.4198, 0.5806, 0.7268], ["O", 0.7842, 0.0608, 0.5654], ["O", 0.4909, 0.254, 0.4443], ["Ta", 0.6527, 0.4646, 0.1442], ["Si", 0.1803, 0.1433, 0.5793], ["O", 0.1702, 0.9291, 0.2848], ["O", 0.7016, 0.7466, 0.8687], ["O", 0.7039, 0.3128, 0.085], ["O", 0.4584, 0.2742, 0.9523], ["O", 0.8839, 0.6179, 0.3699], ["Ta", 0.9245, 0.1165, 0.6135], ["O", 0.8587, 0.2684, 0.664], ["Si", 0.0861, 0.4801, 0.6679], ["Si", 0.4837, 0.0693, 0.6731], ["O", 0.9267, 0.3518, 0.9602], ["Si", 0.8455, 0.7306, 0.4374], ["O", 0.9922, 0.5567, 0.6103], ["Si", 0.4762, 0.403, 0.9227], ["O", 0.2177, 0.6157, 0.9793], ["O", 0.4149, 0.1331, 0.7709], ["O", 0.5129, 0.8714, 0.9615], ["Ta", 0.9682, 0.2607, 0.3311], ["O", 0.0605, 0.2015, 0.5978], ["O", 0.1742, 0.5563, 0.7438], ["Ta", 0.9508, 0.7752, 0.0965], ["O", 0.8, 0.4674, 0.2214], ["O", 0.4981, 0.0631, 0.2514], ["O", 0.7023, 0.2514, 0.485], ["O", 0.8508, 0.7813, 0.2112], ["O", 0.421, 0.0854, 0.0408], ["O", 0.3019, 0.3992, 0.4037], ["O", 0.6015, 0.1304, 0.6511], ["Si", 0.8345, 0.4945, 0.3498], ["O", 0.3374, 0.7443, 0.835], ["O", 0.2612, 0.1814, 0.9172], ["Ta", 0.4471, 0.0972, 0.4045], ["O", 0.3542, 0.9603, 0.3913], ["O", 0.3336, 0.1875, 0.3213], ["O", 0.5845, 0.394, 0.2819], ["O", 0.6229, 0.6069, 0.2244], ["O", 0.2951, 0.9736, 0.8616], ["O", 0.9156, 0.0828, 0.7727], ["Ta", 0.7921, 0.6206, 0.896], ["O", 0.8288, 0.6983, 0.5692]]}, "structure_after_r2scan": {"lattice_angstrom": [[12.091, 0.051, 0.102], [0.051, 12.182, -0.093], [0.102, -0.093, 11.677]], "sites_fractional": [["O", 0.126, 0.2748, 0.2918], ["O", 0.5342, 0.4139, 0.7977], ["Ta", 0.7126, 0.8777, 0.967], ["O", 0.9062, 0.6568, 0.9952], ["Si", 0.4729, 0.4599, 0.6835], ["O", 0.0147, 0.406, 0.7521], ["O", 0.1623, 0.425, 0.5754], ["O", 0.4906, 0.9318, 0.7148], ["O", 0.2322, 0.474, 0.2075], ["O", 0.7733, 0.2295, 0.8656], ["O", 0.8652, 0.8725, 0.0012], ["O", 0.7865, 0.4787, 0.7977], ["Ta", 0.8709, 0.3523, 0.7906], ["O", 0.721, 0.5396, 0.0115], ["O", 0.9937, 0.9806, 0.571], ["Ta", 0.4134, 0.8726, 0.8403], ["Si", 0.2797, 0.3664, 0.5444], ["O", 0.3199, 0.2764, 0.1201], ["Ta", 0.2726, 0.3198, 0.2718], ["O", 0.0236, 0.7787, 0.6382], ["Ta", 0.6688, 0.7534, 0.2351], ["O", 0.6383, 0.9733, 0.0765], ["Si", 0.8098, 0.0965, 0.8645], ["Si", 0.6707, 0.1253, 0.528], ["O", 0.7328, 0.4597, 0.4333], ["Ta", 0.484, 0.9623, 0.1276], ["O", 0.1775, 0.0658, 0.4761], ["O", 0.3537, 0.4615, 0.9066], ["O", 0.2441, 0.7334, 0.2198], ["O", 0.5418, 0.8385, 0.2275], ["O", 0.2139, 0.092, 0.7113], ["O", 0.0997, 0.8423, 0.1003], ["O", 0.2649, 0.2373, 0.5522], ["Si", 0.2941, 0.0973, 0.8186], ["O", 0.5971, 0.0618, 0.435], ["O", 0.3297, 0.9009, 0.121], ["Ta", 0.8336, 0.2534, 0.0422], ["Si", 0.3702, 0.2024, 0.0144], ["O", 0.9355, 0.4069, 0.373], ["O", 0.5271, 0.4588, 0.0375], ["O", 0.9382, 0.171, 0.4338], ["Si", 0.0323, 0.8587, 0.529], ["Si", 0.9391, 0.6764, 0.6505], ["O", 0.413, 0.0714, 0.5637], ["Si", 0.2201, 0.9556, 0.4093], ["O", 0.9491, 0.8129, 0.4303], ["O", 0.9022, 0.6593, 0.7797], ["Si", 0.2131, 0.8602, 0.1763], ["O", 0.727, 0.772, 0.3889], ["O", 0.8534, 0.1028, 0.9981], ["O", 0.0418, 0.6354, 0.1562], ["O", 0.365, 0.3917, 0.6453], ["Ta", 0.6014, 0.3657, 0.4409], ["Ta", 0.2972, 0.5885, 0.8383], ["O", 0.9044, 0.236, 0.1876], ["O", 0.1603, 0.8584, 0.4828], ["O", 0.5516, 0.4547, 0.5703], ["O", 0.7217, 0.9986, 0.857], ["O", 0.6917, 0.7631, 0.0767], ["Ta", 0.1896, 0.6077, 0.1459], ["O", 0.4184, 0.577, 0.7262], ["O", 0.7859, 0.065, 0.5506], ["O", 0.4921, 0.2538, 0.4413], ["Ta", 0.6504, 0.4667, 0.1441], ["Si", 0.1807, 0.1438, 0.5885], ["O", 0.1714, 0.9411, 0.2804], ["O", 0.7049, 0.7453, 0.8631], ["O", 0.7005, 0.3162, 0.0845], ["O", 0.4618, 0.2749, 0.9494], ["O", 0.8767, 0.6144, 0.3668], ["Ta", 0.923, 0.1175, 0.6069], ["O", 0.8574, 0.2671, 0.6588], ["Si", 0.0872, 0.4856, 0.6715], ["Si", 0.487, 0.0632, 0.6744], ["O", 0.9208, 0.3457, 0.9546], ["Si", 0.8447, 0.7282, 0.4353], ["O", 0.0071, 0.5678, 0.6055], ["Si", 0.4751, 0.4027, 0.9247], ["O", 0.2305, 0.621, 0.9913], ["O", 0.4201, 0.1244, 0.7785], ["O", 0.5092, 0.8681, 0.9586], ["Ta", 0.974, 0.267, 0.3254], ["O", 0.0607, 0.1958, 0.6136], ["O", 0.1725, 0.5539, 0.7557], ["Ta", 0.9528, 0.77, 0.0951], ["O", 0.7967, 0.468, 0.2166], ["O", 0.4936, 0.0574, 0.2488], ["O", 0.698, 0.2497, 0.4848], ["O", 0.8514, 0.7784, 0.2097], ["O", 0.4276, 0.0862, 0.0408], ["O", 0.3101, 0.3982, 0.4125], ["O", 0.6045, 0.1207, 0.6526], ["Si", 0.8315, 0.4921, 0.3478], ["O", 0.3375, 0.7417, 0.8308], ["O", 0.2671, 0.1786, 0.9258], ["Ta", 0.4441, 0.0993, 0.4031], ["O", 0.3515, 0.9639, 0.3929], ["O", 0.3305, 0.1902, 0.3252], ["O", 0.5819, 0.398, 0.2811], ["O", 0.6216, 0.6095, 0.2246], ["O", 0.2978, 0.9702, 0.8661], ["O", 0.9048, 0.0812, 0.7672], ["Ta", 0.7916, 0.62, 0.8942], ["O", 0.8331, 0.6968, 0.5703]]}, "run_times": ["r²SCAN and HSE06 on the channel's crystal in our DFT code (8 atoms): 8 s on 16 vCPUs (Intel Xeon).", "melt, quench and vibrations of the glass with PET-MAD, 6 runs (104 atoms): 1,718 to 2,191 s each on 4 vCPUs (AMD EPYC).", "r²SCAN relaxation of the glass in our DFT code, 6 runs (104 atoms): 182 to 539 s each on 16 vCPUs (AMD EPYC, Intel Xeon).", "levels of the glass in our DFT code, once with HSE06 and twice with dielectric-dependent PBE0, 6 runs (104 atoms): 229 to 577 s each on 16 vCPUs (AMD EPYC, Intel Xeon).", "melt and quench of the insulator on the channel with PET-MAD, 10 runs (284 atoms): 776 to 1,643 s each on 16 vCPUs (AMD EPYC).", "r²SCAN relaxation of the stack in our DFT code, 10 runs (380 atoms): 164 to 353 s each on 16 vCPUs (AMD EPYC, Intel Xeon)."]}